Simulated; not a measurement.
{"material": "amorphous SiO₂/largely crystalline HfO₂ with an oxide layer of 75% Ce and 25% Eu", "family": "dipole layers between amorphous silica and largely crystalline hafnia", "design": {"dopant": "Eu", "codopant": "Ce", "share": 75}, "added_cations_1e14_per_cm2": {"Ce": 5.44, "Eu": 1.81}, "method": "Learned potentials made this structure. NEP89 quenched the two films, and PET-MAD relaxed them, and then, with every mass set to 25 u, melted the middle of the stack at 5000 K, held it at 3200 K for 4.5 ps, cooled it to 1400 K in 9 ps and then to 100 K, and relaxed it. r²SCAN in VASP at 420 eV (PAW, Γ point, dipole correction) then relaxed it for up to 12 steps, towards 0.12 eV/Å. Atoms tagged 0 stayed where the potentials put them, and those tagged 2 moved as one body. A threshold shift is the vacuum step of a blank, which is the same stack with a layer of HfO₂, less this stack's. The learned potential is poor for open 4f shells, so it melted Y in place of Eu, and only the DFT relaxation tells the two apart. There Eu is trivalent, with its 4f electrons held in the core, so their levels are left out of the gap. Our DFT code has no PAW file of Eu, Gd or Yb with 4f in the core, so VASP calculated these cells. The undoped ones are our DFT code's.", "check_against_measurements": "This method missed its check: for six elements, differences between mean shifts were 0.32 V off, where 0.25 was allowed and predicting no change gives 0.44. That supports a large change's direction, and not its size. The other quantities are unchecked. No measured shift was compared for Ce. No measured shift was compared for Eu.", "limits": "There is no silicon channel, gate metal or fixed charge, and the layer was put at the interface by hand. The potentials have no explicit long-range electrostatics. PET-MAD's energies favour large dipoles more than r²SCAN's do, so it probably exaggerates differences between layers. The slab's free faces can set its gap. The melt's height is fixed by an assumed volume for each oxide, which the added thickness mostly repeats.", "note": "This is one small glass. Its step scatters from glass to glass by 0.6 to 1.2 V, depending on the layer, so only the mean of many is a prediction. A state's shares are of its weight inside VASP's PAW spheres, and another division would give other shares.", "zero_of_the_shifts": "The blank only adds HfO₂ to HfO₂, which should shift nothing, yet its vacuum step lies 0.26 ± 0.05 V from that of the stack with no layer, for an unknown cause. So the zero of these shifts is unsure by about that much, and those from the blank were mostly more negative than the measured ones.", "threshold_shift_of_all_cells_V": {"mean": -0.483, "standard_error": 0.062, "cells": 123, "mean_from_the_stack_with_no_layer": -0.203}, "r2SCAN": {"vacuum_step_hafnia_less_silica_eV": -1.058, "slab_gap_eV": 1.467, "highest_filled_state_shares": {"O": 0.69, "Si": 0.0, "Hf": 0.0, "Eu": 0.03, "Ce": 0.27}, "lowest_empty_state_shares": {"O": 0.01, "Si": 0.0, "Hf": 0.0, "Eu": 0.0, "Ce": 0.98}, "threshold_shift_V": -0.866, "largest_force_left_eV_per_angstrom": 1.021, "dopants": {"Ce": {"effective_coordination_number": 4.22, "oxygen_bond_angstrom": 2.175, "share_of_its_oxygens_on_Si": 0.33, "share_of_its_oxygens_on_Hf": 0.43}, "Eu": {"effective_coordination_number": 5.81, "oxygen_bond_angstrom": 2.359, "share_of_its_oxygens_on_Si": 0.15, "share_of_its_oxygens_on_Hf": 0.54}}, "Si_O_Si_bridges": 43, "oxygens_on_one_Si": 10, "O_O_bonds": 0}, "structure_from_the_learned_potentials": {"cell_angstrom": [10.5, 10.5, 30.0], "elements": "O O O O O Si O Si O O O O Si O Si O Si O Si O O O O Si O Si Si Si O Si O O O Si O Si Si O Si Si O O Si O O Si O Si O O O O O O O Si Si O O O O Si O O O O O O Si O O Si O O O O Hf O Hf Hf Hf Hf O O O O O O O Hf O O O O O O Hf O Hf Hf O O O O O O Hf O O O O Hf O Hf O O O Hf O Hf O O O O Hf O O O O O Hf Hf Hf O O Hf Hf O O Hf O Hf Hf Hf O O O O O O O O Eu O Ce O O Ce Ce O O Ce O Ce Ce Eu O", "tags": "11101000101010011001111111101001000111111101001000110011101000000100001011211122222121222121112122121111212211212121222222112212221211111211211211111111111111111111111", "positions_angstrom": [[3.847, 1.97, 10.282], [2.69, 7.84, 10.255], [5.236, 4.882, 12.336], [7.817, 4.798, 8.256], [7.755, 5.365, 12.593], [1.522, 1.25, 6.506], [5.402, 3.393, 7.999], [4.64, 0.647, 6.637], [6.04, 9.852, 13.19], [2.52, 8.545, 5.686], [4.038, 4.789, 10.019], [1.077, 5.396, 6.986], [4.231, 0.554, 9.609], [9.558, 6.74, 8.218], [8.636, 4.002, 7.1], [7.363, 0.651, 11.297], [2.644, 7.735, 11.861], [3.071, 0.876, 6.392], [10.462, 2.067, 8.859], [3.668, 8.574, 12.835], [1.233, 8.391, 12.358], [7.688, 6.734, 10.198], [5.066, 1.645, 12.507], [8.568, 6.198, 11.499], [0.623, 2.78, 10.162], [10.112, 8.751, 12.287], [5.933, 0.364, 11.936], [1.106, 8.886, 6.403], [6.21, 5.543, 14.726], [4.436, 5.568, 6.004], [0.708, 10.421, 5.943], [9.266, 1.122, 9.474], [4.964, 9.688, 6.003], [10.241, 6.297, 6.798], [1.336, 2.779, 5.9], [5.18, 8.513, 13.566], [3.822, 4.905, 11.604], [2.877, 3.956, 15.828], [3.581, 1.998, 11.9], [8.962, 0.636, 10.993], [2.892, 6.144, 12.111], [9.471, 5.218, 10.507], [2.011, 4.146, 6.532], [9.614, 9.624, 11.027], [1.316, 8.785, 8.03], [4.153, 4.334, 8.484], [2.33, 1.173, 12.463], [5.995, 3.208, 6.475], [0.04, 7.7, 6.02], [4.352, 5.691, 7.625], [9.399, 7.314, 12.272], [5.958, 7.315, 12.792], [7.597, 3.036, 6.369], [9.241, 5.176, 6.131], [2.845, 10.274, 9.45], [9.726, 8.437, 16.847], [6.292, 5.772, 13.17], [9.753, 3.099, 7.841], [2.445, 6.668, 16.971], [5.626, 4.54, 5.61], [3.855, 8.33, 7.924], [4.02, 8.399, 6.295], [4.667, 7.1, 5.558], [5.421, 1.825, 5.871], [1.115, 1.322, 8.051], [5.08, 10.22, 10.713], [2.792, 3.655, 7.886], [5.012, 0.698, 8.221], [2.661, 8.774, 8.947], [3.067, 4.83, 5.49], [3.088, 3.554, 12.154], [8.626, 5.834, 9.186], [5.743, 0.296, 20.817], [5.721, 5.492, 20.844], [2.22, 2.003, 24.508], [5.07, 8.339, 15.142], [3.91, 9.396, 20.386], [4.044, 5.461, 18.812], [7.47, 8.401, 24.081], [2.218, 5.814, 22.986], [0.47, 8.402, 24.084], [0.47, 3.15, 24.083], [7.47, 6.928, 22.693], [9.179, 0.328, 20.817], [0.469, 9.652, 22.499], [9.21, 8.249, 20.681], [0.47, 1.679, 22.694], [5.721, 7.256, 24.507], [0.47, 4.402, 22.501], [5.73, 6.818, 19.288], [9.218, 9.695, 24.455], [7.339, 8.103, 18.829], [0.538, 4.042, 13.946], [9.414, 1.433, 16.892], [9.219, 2.003, 24.507], [9.21, 5.525, 20.834], [3.97, 8.401, 24.085], [7.469, 1.678, 22.693], [5.793, 1.496, 19.119], [5.719, 5.814, 22.985], [0.479, 5.863, 18.986], [4.066, 2.729, 18.698], [7.51, 0.254, 18.89], [2.032, 8.316, 20.204], [2.219, 7.254, 24.51], [5.88, 6.732, 17.181], [5.719, 0.565, 22.983], [9.22, 7.254, 24.509], [7.529, 5.518, 18.905], [4.13, 8.043, 18.811], [3.968, 4.4, 22.502], [0.369, 9.53, 20.348], [7.469, 9.652, 22.498], [2.385, 6.733, 18.977], [3.968, 9.651, 22.5], [3.925, 0.277, 18.975], [2.217, 9.696, 24.458], [2.219, 0.566, 22.984], [0.47, 6.929, 22.694], [9.22, 0.566, 22.982], [5.72, 2.005, 24.508], [5.719, 4.446, 24.46], [9.503, 1.553, 12.206], [5.746, 2.986, 20.603], [7.47, 3.15, 24.084], [3.97, 1.678, 22.695], [2.317, 5.541, 20.777], [3.969, 6.927, 22.697], [7.467, 4.401, 22.5], [2.217, 4.445, 24.46], [7.507, 4.086, 20.391], [9.22, 5.815, 22.985], [7.463, 9.43, 20.432], [7.458, 2.813, 18.716], [2.216, 3.036, 20.509], [2.23, 1.558, 19.092], [4.004, 4.088, 20.356], [9.219, 4.444, 24.457], [2.196, 0.262, 20.868], [9.209, 1.615, 19.001], [5.72, 9.696, 24.457], [0.486, 4.256, 20.306], [9.162, 6.864, 19.177], [3.97, 3.15, 24.085], [9.868, 9.615, 13.601], [5.479, 3.914, 16.583], [0.474, 0.495, 18.991], [5.692, 0.815, 17.049], [9.276, 3.024, 20.522], [3.561, 0.357, 14.942], [10.221, 8.558, 18.426], [0.36, 9.162, 15.936], [0.685, 3.171, 16.202], [9.175, 6.882, 16.966], [1.846, 10.18, 14.404], [5.705, 8.282, 20.742], [2.193, 1.631, 17.034], [4.121, 5.706, 16.229], [0.595, 3.022, 12.333], [0.449, 3.068, 18.582], [8.336, 9.252, 16.347], [7.514, 4.968, 16.575], [9.027, 3.931, 15.986], [9.116, 0.524, 15.14], [4.142, 2.163, 16.306], [6.226, 9.063, 16.935], [0.525, 1.436, 14.689]]}, "structure_after_r2SCAN": {"cell_angstrom": [10.5, 10.5, 30.0], "elements": "O O O O O Si O Si O O O O Si O Si O Si O Si O O O O Si O Si Si Si O Si O O O Si O Si Si O Si Si O O Si O O Si O Si O O O O O O O Si Si O O O O Si O O O O O O Si O O Si O O O O Hf O Hf Hf Hf Hf O O O O O O O Hf O O O O O O Hf O Hf Hf O O O O O O Hf O O O O Hf O Hf O O O Hf O Hf O O O O Hf O O O O O Hf Hf Hf O O Hf Hf O O Hf O Hf Hf Hf O O O O O O O O Eu O Ce O O Ce Ce O O Ce O Ce Ce Eu O", "tags": "11101000101010011001111111101001000111111101001000110011101000000100001011211122222121222121112122121111212211212121222222112212221211111211211211111111111111111111111", "positions_angstrom": [[3.944, 1.948, 10.312], [2.693, 7.822, 10.249], [5.375, 4.872, 12.124], [7.817, 4.798, 8.256], [7.931, 5.272, 12.578], [1.522, 1.25, 6.506], [5.402, 3.393, 7.999], [4.64, 0.647, 6.637], [6.149, 9.756, 13.18], [2.52, 8.545, 5.686], [3.964, 4.767, 9.999], [1.077, 5.396, 6.986], [4.261, 0.524, 9.623], [9.558, 6.74, 8.218], [8.636, 4.002, 7.1], [7.417, 0.51, 11.253], [2.73, 7.685, 11.856], [3.071, 0.876, 6.392], [10.462, 2.067, 8.859], [3.829, 8.446, 12.785], [1.356, 8.36, 12.421], [7.73, 6.718, 10.246], [5.188, 1.57, 12.519], [8.691, 6.176, 11.491], [0.624, 2.758, 10.178], [10.238, 8.727, 12.342], [5.997, 0.259, 11.918], [1.106, 8.886, 6.403], [6.256, 5.288, 14.553], [4.436, 5.568, 6.004], [0.708, 10.421, 5.943], [9.291, 1.097, 9.486], [4.964, 9.688, 6.003], [10.241, 6.297, 6.798], [1.336, 2.779, 5.9], [5.311, 8.391, 13.54], [3.88, 4.86, 11.586], [3.194, 3.476, 15.64], [3.694, 1.95, 11.934], [9.017, 0.584, 11.004], [2.955, 6.089, 12.115], [9.551, 5.227, 10.446], [2.011, 4.146, 6.532], [9.763, 9.618, 11.08], [1.316, 8.785, 8.03], [4.153, 4.334, 8.484], [2.443, 1.118, 12.471], [5.995, 3.208, 6.475], [0.04, 7.7, 6.02], [4.352, 5.691, 7.625], [9.516, 7.29, 12.27], [6.164, 7.237, 12.76], [7.597, 3.036, 6.369], [9.241, 5.176, 6.131], [2.858, 10.273, 9.456], [10.019, 7.949, 16.576], [6.426, 5.667, 13.038], [9.753, 3.099, 7.841], [2.624, 6.103, 16.816], [5.626, 4.54, 5.61], [3.855, 8.33, 7.924], [4.02, 8.399, 6.295], [4.667, 7.1, 5.558], [5.421, 1.825, 5.871], [1.115, 1.322, 8.051], [5.099, 10.152, 10.711], [2.792, 3.655, 7.886], [5.012, 0.698, 8.221], [2.661, 8.774, 8.947], [3.067, 4.83, 5.49], [3.224, 3.51, 12.212], [8.626, 5.834, 9.186], [5.973, -0.244, 20.58], [5.995, 4.955, 20.594], [2.468, 1.441, 24.257], [5.215, 8.111, 15.099], [4.183, 8.87, 20.14], [4.294, 4.926, 18.593], [7.718, 7.839, 23.83], [2.467, 5.252, 22.735], [0.718, 7.84, 23.833], [0.718, 2.588, 23.832], [7.718, 6.366, 22.442], [9.42, -0.23, 20.569], [0.717, 9.09, 22.248], [9.484, 7.701, 20.436], [0.719, 1.117, 22.443], [5.969, 6.694, 24.256], [0.718, 3.84, 22.25], [5.991, 6.28, 19.06], [9.466, 9.133, 24.204], [7.635, 7.52, 18.64], [0.746, 3.932, 13.994], [9.702, 0.903, 16.798], [9.467, 1.441, 24.256], [9.436, 4.993, 20.579], [4.219, 7.838, 23.834], [7.717, 1.116, 22.442], [6.072, 0.989, 18.91], [5.967, 5.252, 22.734], [0.729, 5.329, 18.775], [4.335, 2.183, 18.447], [7.701, -0.343, 18.649], [2.273, 7.788, 19.993], [2.468, 6.692, 24.259], [6.16, 6.266, 16.973], [5.967, 0.003, 22.732], [9.468, 6.692, 24.258], [7.81, 4.947, 18.603], [4.351, 7.462, 18.629], [4.216, 3.838, 22.251], [0.62, 8.976, 20.108], [7.717, 9.089, 22.247], [2.639, 6.199, 18.818], [4.216, 9.088, 22.249], [4.231, -0.293, 18.659], [2.465, 9.134, 24.207], [2.467, 0.003, 22.733], [0.718, 6.367, 22.443], [9.468, 0.004, 22.731], [5.968, 1.443, 24.257], [5.967, 3.884, 24.209], [9.482, 1.495, 12.258], [5.981, 2.464, 20.362], [7.718, 2.588, 23.833], [4.218, 1.116, 22.444], [2.562, 4.985, 20.552], [4.217, 6.365, 22.446], [7.716, 3.839, 22.249], [2.465, 3.883, 24.21], [7.765, 3.565, 20.155], [9.468, 5.253, 22.734], [7.724, 8.871, 20.206], [7.748, 2.223, 18.581], [2.465, 2.499, 20.187], [2.543, 0.974, 18.836], [4.25, 3.545, 20.114], [9.467, 3.882, 24.206], [2.509, -0.272, 20.606], [9.497, 1.101, 18.864], [5.968, 9.134, 24.206], [0.714, 3.726, 20.094], [9.417, 6.335, 18.923], [4.218, 2.588, 23.834], [9.985, 9.553, 13.678], [5.826, 3.538, 16.38], [0.758, -0.02, 18.798], [6.098, 0.484, 16.771], [9.53, 2.492, 20.377], [3.803, 0.069, 14.728], [10.462, 8.044, 18.187], [0.801, 8.469, 15.73], [0.964, 2.902, 16.101], [9.43, 6.377, 16.691], [1.931, 9.991, 14.555], [5.964, 7.745, 20.487], [2.388, 1.112, 16.774], [4.352, 5.295, 16.056], [0.702, 2.83, 12.401], [0.578, 2.578, 18.392], [8.694, 8.841, 16.117], [7.732, 4.597, 16.222], [8.925, 3.071, 15.562], [9.062, 0.605, 15.024], [4.462, 1.725, 16.076], [6.592, 8.696, 16.813], [0.625, 1.266, 14.577]]}, "run_times": ["melt and quench of 2 cells with the learned potential PET-MAD, 64 runs (167 atoms): 2,068 to 5,262 s each on 4 vCPUs (AMD EPYC, Intel Xeon).", "r²SCAN relaxation in VASP, 128 runs (167 atoms): 1,281 to 13,931 s each on 16 vCPUs (AMD EPYC, Intel Xeon).", "HSE06 single point in VASP, 4 runs (167 atoms): 1,666 to 3,541 s each on 16 vCPUs (AMD EPYC, Intel Xeon)."]}